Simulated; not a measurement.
{"formula": "MgCd3O4", "space_group": "Pmmm", "property": "point defect", "of": {"defect": "V on Mg's site"}, "method": {"name": "HSE06 supercell at one k-point, with the atoms held where r²SCAN left them after a search in PBEsol, and corrected for its size", "program": "VASP 6.6.1, with our DFT code for the band gap and the permittivities, and pydefect 0.10.1 for the correction", "known_error": "Twelve levels of V to Ni in five semiconductors, none an oxide or halide, lay 0.2 eV too near the valence band on average and up to 0.75."}, "notes": ["Charges from +3 to +1 were calculated, in a supercell of 80 atoms whose images lie 10.3 Å apart. There, at one mean-value k-point, away from Γ, VASP relaxed 14 defect structures with PBEsol, and then, with r²SCAN, the best at each charge that the defect held. A relaxation stops, often at its first step in the second functional, once it is predicted to gain under 4 meV more in the first or 8 meV in the second, and that gain is counted. One that runs out of steps may have up to 50 meV left. The size correction (after Kumagai and Oba) uses a static permittivity of 17 to 71 by axis.", "Only the nearest neighbours are listed, so longer bonds may be left out.", "The remaining notes are on the crystal's structure and ground state.", "The gap of an oxide of Zn, Cd, In or tetravalent Sn in r²SCAN is often half the real one."], "caution": "Some of these results are doubtful; see the notes after them.", "values": {"host_band_gap_eV": 1.29, "stable_charges": null, "transition_levels": [{"charges": "+3/+2", "above_valence_band_eV": 0.25, "below_conduction_band_eV": 1.03}, {"charges": "+2/+1", "above_valence_band_eV": null, "below_conduction_band_eV": null}, {"charges": "+1/0", "above_valence_band_eV": null, "below_conduction_band_eV": null}]}, "structure": {"cell": {"a": 3.233, "b": 4.614, "c": 6.56}, "sites": [["Mg", "1a", 0, 0, 0], ["Cd", "1c", 0, 0, 0.5], ["Cd", "2t", 0.5, 0.5, 0.2448], ["O", "1e", 0, 0.5, 0], ["O", "1g", 0, 0.5, 0.5], ["O", "2s", 0.5, 0, 0.2247]], "relaxed_in": "r²SCAN", "starting_structure": "a calculated one from the Open Quantum Materials Database"}, "ground_state": {"method": "r²SCAN", "program": "our DFT code", "energy_above_hull_meV_per_atom": 66, "magnetic_order": "none"}, "notes_on_the_results": {"notes": ["VASP then ran HSE06 on three of the defect's structures and on the perfect cell, with the atoms held. Those are the states that were stable in r²SCAN or might become so, with any other spin that lay lowest in PBEsol but that neither of the two could hold, and the hybrid hasn't tested any other charge. The valence-band top is the perfect cell's highest level, moved by r²SCAN's step from its k-point to the true top, and the gap of 1.3 eV is HSE06's by our DFT code.", "As the Fermi level rises through the gap, the defect's charge seems to go from +3 to +2, then +1, then 0. (+3/+2) lies 0.25 eV above the valence-band top and 1.03 eV below the conduction-band bottom. (+2/+1) isn't settled: at a charge of +1, a further electron may well be held like the one before it, but this method can't show by how much. (+1/0) isn't settled: at a charge of +1, a further electron may well be held like the one before it, but this method can't show by how much. It isn't known whether the defect can turn negative.", "Counting from the valence-band top, the study from r²SCAN's energies, in the same gap, has (+3/+2) at 0.84 eV; (+2/+1) not settled; (+1/0) not settled. That study's energy at a charge of +2 isn't plain r²SCAN's, whose self-interaction tends to spread a carrier. The trapped electron's energy is taken from its orbital, as calculated in the same structure without that carrier. Not all of that study's levels are settled.", "At a charge of +3, it has 6 O at 1.87 to 1.99 Å, where Mg had 6 O at 2.19 to 2.31 Å. At a charge of +2, with one unpaired electron and 90% of the atoms' spin on one V, it has 6 O at 1.84 to 2.15 Å, where Mg had 6 O at 2.19 to 2.31 Å.", "With self-interaction taken out, the study in r²SCAN traps an electron 0.45 eV from the conduction-band bottom, at a charge of +2. Methods can differ by half an eV or more on such a carrier, even on one structure.", "Where V has a partly filled d or f shell, its levels are less sure, since its structures and spins come from semilocal functionals, and a hybrid too can misplace such a shell. That near the valence-band top, and at so high a charge, (+3/+2) may not lie in the gap at all, given the error of the correction for the cell's size.", "Another form of this crystal is 5 meV per atom lower, so this one may be unstable to a distortion that this supercell can't hold."]}, "run_times": {"this_property": ["Our DFT code, r²SCAN single point (8 atoms, 96 k-points): 7 s on 4 vCPUs (Intel Xeon).", "Our DFT code, HSE06 single point with band energies (8 atoms, 144 k-points, bands at 3 k-points): 56 s on 16 vCPUs (Intel Xeon).", "Our DFT code, r²SCAN single point with band energies (8 atoms, 250 k-points, bands at 4 k-points): 12 s on 4 vCPUs (Intel Xeon).", "Our DFT code, r²SCAN DFPT Γ-point phonons, permittivity and Born charges with their ground state (8 atoms, 360 k-points, further k-points of its own for the field's response): 77 s on 16 vCPUs (Intel Xeon).", "Our DFT code, r²SCAN DFPT Γ-point phonons with their ground state (8 atoms, 1,540 k-points): 74 s on 16 vCPUs (Intel Xeon).", "pydefect, finite-size charge corrections, 25 runs: 2 to 3 s each on 4 vCPUs (AMD EPYC), summing to 58 s.", "Its runs, timed or not, include those on the perfect crystal, and the semilocal search for the defect's structures."]}}